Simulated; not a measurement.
{"formula": "Cs2CuCl4", "space_group": "Pnma", "property": "relaxed structure and ground state", "method": {"name": "LDA", "program": "dft", "in_general": "The crystal is relaxed with density functional theory in a plane-wave PAW code, using LDA, the local density approximation, with spin. DFT starts from a learned potential's guess (PET-MAD or PET-OMat) where that lies near the starting structure, and from the starting structure too where the guess goes far. A few collinear magnetic orders are tried wherever a moment survives, and the relaxation keeps the starting symmetry unless such an order lowers it. All this is at 0 K, for perfectly ordered crystals, without zero-point energy, spin–orbit coupling, a Hubbard U or long-range dispersion forces.", "caveats": ["Its PAW files were made for PBE, and in tests two programs' LDA formation energies typically differed by 0.01 eV per atom, and by 0.02 in oxides."]}, "values": {"volume_Å3_per_atom": 28.92, "density_g_per_cm3": 3.86, "formation_energy_eV_per_atom": -1.559, "band_gap_eV": 0.28, "least_direct_gap_eV": 0.28, "magnetic_order": "antiferromagnetic", "net_spin_moment_μB_per_formula_unit": 0.0, "largest_atomic_spin_moment_μB": 0.44}, "structure": {"cell": {"a": 9.414, "b": 7.258, "c": 11.852}, "sites": [["Cs", "4c", 0.0106, 0.25, 0.1685], ["Cs", "4c", 0.1321, 0.25, 0.6064], ["Cu", "4c", 0.2311, 0.25, 0.9188], ["Cl", "4c", 0.002, 0.25, 0.8764], ["Cl", "4c", 0.352, 0.25, 0.078], ["Cl", "8d", 0.2063, 0.0218, 0.3578]], "relaxed_in": "LDA", "starting_structure": "a measured one from the Crystallography Open Database", "before_relaxation": {"space_group": "Pnma", "cell": {"a": 9.76, "b": 7.609, "c": 12.397}, "sites": [["Cs", "4c", 0.0056, 0.25, 0.1748], ["Cs", "4c", 0.134, 0.25, 0.6032], ["Cu", "4c", 0.2305, 0.25, 0.9181], ["Cl", "4c", 0.0054, 0.25, 0.8812], ["Cl", "4c", 0.343, 0.25, 0.0751], ["Cl", "8d", 0.2063, 0.0112, 0.3556]]}}, "measured": ["Measured at an unlisted temperature: a = 9.760 Å, b = 7.609 Å and c = 12.397 Å (McGinnety, Journal of the American Chemical Society 94, 8406, 1972; COD 4124510). The relaxed volume is 12.0% smaller. In the measured cell, the relaxed fractional coordinates put every atom within 0.10 Å of its measured place."], "notes_on_the_results": {"notes": ["Relaxed Cs₂CuCl₄: space group Pnma, 28 atoms in the primitive cell, 28.92 Å³ per atom, 3.86 g/cm³", "Neighbours: Cs1 has 9 Cl at 3.32 to 3.67 Å and 1 Cu at 3.62 Å. Cs2 has 11 Cl at 3.42 to 3.88 Å and 2 Cu at 3.79 and 3.82 Å. Cu has 4 Cl (2 at 2.18, 1 at 2.20 and 1 at 2.21 Å) [CuCl₄, with angles of 98, 101, 129 and 134°]. Cl1 has 1 Cu at 2.21 Å and 5 Cs at 3.43 to 3.67 Å. Cl2 has 1 Cu at 2.20 Å and 5 Cs at 3.35 to 3.65 Å. Cl3 has 1 Cu at 2.18 Å and 5 Cs at 3.32 to 3.88 Å.", "DFT ends in this structure both from the starting structure and from a learned potential's guess.", "Formation energy: −1.559 eV per atom, from bcc Cs (space group Im-3m), fcc Cu (space group Fm-3m) and Cl₂ molecules.", "Magnetism: antiferromagnetic, with no net moment. Spins are opposed in half of the Cu–Cu pairs at 5.98 Å and in all at 6.18 Å. The spins form (210) layers 1.7 to 2.3 Å apart, two up and two down. The moments within atomic spheres, whose radii are about 0.4 of each atom's shortest bond and so grow with it, are Cu ±0.44, Cl1 ±0.07, Cl2 ±0.09, Cl3 ±0.08 μB.", "This is the lowest state found from 11 collinear starts. On the structure relaxed from parallel spins, rougher runs with fewer k-points give the states these energies in meV per Cu, by the share of Cu–Cu pairs that are opposed: this order (half at 5.98 Å and all at 6.18 Å), −4.2; half at 5.98 Å and half at 6.18 Å, −3.8; half at 5.98 Å and none at 6.18 Å, −3.5; none at 5.98 Å and all at 6.18 Å, −2.2; all at 5.98 Å and none at 6.18 Å, −2.0; parallel, 0. With the full k-points, and relaxed only where that promised a gain, this state lies 3.1 meV per Cu below parallel spins. Relaxing this order promised next to no gain, so its structure is the one to which the parallel start relaxed. The list leaves out further states, from −1.3 up.", "Band gap (LDA): 0.28 eV, direct. That is in the zone of the magnetic cell, which is twice as large as the crystal's primitive cell and folds its bands."]}, "run_times": {"this_calculation": ["The learned potential PET-MAD, first guess at the structure, which DFT may not use (28 atoms): 10 s on 4 vCPUs (AMD EPYC).", "LDA single point, 6 runs (28 atoms): from 19 s (24 k-points, light settings) to 47 s (12 k-points, spin-polarised) on 4 vCPUs (AMD EPYC), summing to 3.9 min.", "LDA single point, 12 runs (spin-polarised): from 8 s (28 atoms, 24 k-points, light settings) to 77 s (56 atoms, 72 k-points) on 16 vCPUs, summing to 5.0 min.", "LDA relaxation, 2 runs (28 atoms, spin-polarised): 17 s (24 k-points, 5 steps) and 32 s (54 k-points, 8 steps) on 16 vCPUs (AMD EPYC).", "LDA single point with band energies, 2 runs (56 atoms, 72 k-points, spin-polarised): 2.5 min (bands at 20 k-points) and 2.8 min (bands at 47 k-points) on 16 vCPUs (AMD EPYC).", "Together these used 3.2 vCPU-hours."]}}